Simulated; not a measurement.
{"title": "Electromigration: the electrons' wind on dissolved Zn as it jumps into a vacancy of Al", "method": "Plane-wave PAW DFT, at 570 eV with a Fermi–Dirac smearing of 0.1 eV and no spin–orbit coupling, in a cell of 64 sites at the cold lattice. r²SCAN relaxed this named jump's ends, from shaken starts, and its path, by a nudged elastic band of five images, and searched its start and top for lower electronic states. Other routes through the crystal weren't searched here. On a spline through that band, and with no further relaxation, 9 images (half of them by symmetry) gave self-consistent Hamiltonians on 5×5×5 k-points, which the program projected on s, p and d orbitals on 2×2×2. The highest energy is that of a parabola through the top three. The wind is from our own script, and not from that program. It sets each Hamiltonian into the infinite crystal, solves for the scattered waves at the Fermi level (broadened by 0.06 eV) to all orders, fills them as a current would with one relaxation time for all, and sums their work on the atom and its yielding neighbours. Between images it interpolates the Hamiltonians by a cubic, and takes more points of that wherever the force peaks. PBEsol, RPBE and LAK take the same path, scaled to each one's own volume of the crystal, and start from the same spin state. This is a jump in the bulk, whereas atoms in a thin line mostly move along its boundaries and faces. LAK's energies aren't given.", "our tests": "From cells of 64 sites to ones of 108 or 125, r²SCAN's K changed by 1 to 11% for the own atoms of Al, Cu and Mo, by 9 µΩ·cm (over half of a value near zero) for Rh's, and by 40% for Ni in NiAl. From about 100 sites to twice as many, it changed by 7% for that jump and by 4% for one of Al in CuAl2. Twice as many images changed it by 2% or less for Mn in Cu and Nb in Al3Nb, by 3 and 12 µΩ·cm (17% and nearly all, of values near zero) for Ir in IrAl and Rh in RhSi, and by 6 to 48% for Co in Cu, Rh, Ir, W and Co2Si, whose electronic state seems to switch on the way. A band of 11 images changed it by at most 5% in five crooked jumps, and twice the broadening raised Mo's by 11%. On unrelaxed jumps in PBEsol, a rough second route through the program's own linear response gave the force at the top within about 15% in Cu and Al and 35% in Mo. The single relaxation time is untested, and matters most where electrons and holes nearly cancel.", "lab check": "This method missed its lab check. Against 14 firmly measured effective charges times resistivities, nearly all in noble or simple metals, the main method had the wrong sign in 1 (sodium, whose cold cell distorted), and erred by a factor of 1.7 on average, with a wrong sign counted as tenfold. Against 14 less certain ones it had the wrong sign in 4, and the factor was 3.3. In transition metals its sign was wrong in 3 of 4. Most measurements include the direct force, and laboratories differ severalfold. We found none for Ru, Mo, Rh, Ir, W or a compound.", "host": {"formula": "Al", "structure": "fcc", "space group": "Fm-3m (225)", "a, b and c in r²SCAN, Å": [3.995, 3.995, 3.995]}, "jump": {"sites": "from the Al site to another", "length, Å": 2.83, "in units of a, b and c": [0.0, 0.5, 0.5]}, "result": {"about": "K is the current's work over the whole jump, divided by the jump's length, the charge e and the current density. It's negative where the atom is pushed along the electrons' flow, towards the anode, and K over the metal's resistivity is the wind's part of this jump's effective charge Z*. The field's direct force isn't in it. An element's measured Z* combines all the jumps that carry it through the crystal, and a solute's also has the flow of vacancies around it.", "the wind's coefficient K, in µΩ·cm, for a current along the jump": {"r²SCAN": -68, "PBEsol": -73, "RPBE": -73, "LAK": -61}, "K with the Fermi level 0.05 eV lower and higher, in r²SCAN": [-67, -70], "direction": "As calculated, with the current along the jump, the wind pushes it along the electrons' flow in each method, and their range is 17% of their mean.", "the size of its mean force at 10 MA/cm², in r²SCAN, eV/µm": 0.068, "the highest energy over the start, with no current, eV": {"r²SCAN": 0.43, "PBEsol": 0.38, "RPBE": 0.32}, "rates": {"about": "The common logarithm of (kT/h) exp(−E/kT), per second, for this jump once the vacancy is there, with the highest energy as E. The prefactor is assumed, so it may be a power of ten or two off. In our tests, larger cells changed such barriers by up to 7%, or by up to about 2.5 powers of ten at 105 °C.", "105 °C": {"r²SCAN": 7.2, "PBEsol": 7.8, "RPBE": 8.6}, "400 °C": {"r²SCAN": 9.9, "PBEsol": 10.3, "RPBE": 10.8}}}, "along the path, in r²SCAN": {"the atom's progress along the jump at each image, Å": [0.06, 0.37, 0.71, 1.06, 1.41, 1.76, 2.11, 2.45, 2.77], "energy at each image, eV": [0.0, 0.08, 0.24, 0.38, 0.43, 0.38, 0.24, 0.08, 0.0], "K in each stretch between images, µΩ·cm": [-51, -62, -78, -90, -90, -78, -62, -51], "its nearest atoms in r²SCAN, Å": {"at the start": ["4 Al at 2.76", "1 Al at 2.81", "1 Al at 2.82", "3 Al at 2.84", "1 Al at 2.85", "1 Al at 2.88"], "at the top": ["4 Al at 2.53"]}, "the whole defect's resistivity, µΩ·cm per at.%": {"by our script, with Ziman's formula, along the jump": {"at the start": 1.93, "at the middle image": 2.49}, "at the start, as a mean over directions": {"by that formula": 2.0, "by the program's own solver, in r²SCAN": 1.88}}}, "series": ["The electrons' wind on dissolved Zn in conductors for wiring", "The electrons' wind on atoms that jump 2.83 Å into a vacancy of Al"], "structures, in r²SCAN": {"crystal": {"primitive vectors, Å": [[0.0, 1.9977, 1.9977], [1.9977, 0.0, 1.9977], [1.9977, 1.9977, 0.0]], "atoms, Å": ["Al 0 0 0"], "supercell, in primitive vectors": [[4, 0, 0], [0, 4, 0], [0, 0, 4]]}, "the jump's two sites, Å": [[0.0, 0.0, 0.0], [0.0, 1.9977, 1.9977]], "the atom and its nearest at the start, from its first site": ["Zn 0.001 0.039 0.041", "Al 1.951 0.03 1.989", "Al 1.95 1.99 0.028", "Al -1.952 1.988 0.03", "Al -1.953 0.026 1.992", "Al -0.001 -1.987 1.991", "Al 0.001 1.991 -1.989", "Al 1.991 -1.991 -0.003", "Al -1.993 -1.988 0", "Al 1.99 -0.001 -1.991", "Al -1.992 -0.004 -1.989", "Al 0.001 -1.998 -1.998", "Al 0 0.026 3.975", "Al 0.001 3.975 0.025", "Al -3.99 -0.002 0.003", "Al 3.993 0.001 0", "Al 0 -3.995 -0.001", "Al 0 0 -3.995"], "the atom and its nearest at the top, from its first site": ["Zn 0 0.999 0.999", "Al 2.093 -0.01 2.009", "Al -2.093 2.008 -0.011", "Al 2.092 2.01 -0.012", "Al -2.092 -0.012 2.01", "Al -0.002 -1.925 1.951", "Al 0.002 3.922 0.046", "Al 0 1.954 -1.929", "Al 0 0.043 3.926", "Al -1.981 2.002 3.964", "Al 1.98 -0.004 -1.966", "Al 1.981 -1.966 -0.008", "Al -1.981 3.964 2.006", "Al -1.988 -1.968 -0.004", "Al -1.986 -0.008 -1.968", "Al 1.988 3.965 2.002", "Al 1.986 2.006 3.965", "Al 0 3.973 3.971", "Al 0 -1.975 -1.974"]}, "run_times": ["r²SCAN relaxation of the perfect crystal (1 atoms): 3 s on 8 vCPUs (AMD EPYC).", "r²SCAN relaxations and nudged elastic band in the DFT code (63 atoms): 258 s on 16 vCPUs (AMD EPYC).", "r²SCAN single points along a jump, with their models in local orbitals, in the DFT code (63 atoms): 862 s on 16 vCPUs (Intel Xeon Platinum 8488C).", "PBEsol stresses of the perfect crystal, for its volume, in the DFT code (1 atoms): 5 s on 8 vCPUs (AMD EPYC).", "PBEsol single points along a jump, with their models in local orbitals, in the DFT code (63 atoms): 631 s on 16 vCPUs (Intel Xeon).", "RPBE stresses of the perfect crystal, for its volume, in the DFT code (1 atoms): 6 s on 8 vCPUs (AMD EPYC).", "RPBE single points along a jump, with their models in local orbitals, in the DFT code (63 atoms): 703 s on 16 vCPUs (Intel Xeon).", "LAK stresses of the perfect crystal, for its volume, in the DFT code (1 atoms): 6 s on 8 vCPUs (AMD EPYC).", "LAK single points along a jump, with their models in local orbitals, in the DFT code (63 atoms): 1,343 s on 16 vCPUs (Intel Xeon).", "r²SCAN residual resistivity in the DFT code (63 atoms): 40 s on 16 vCPUs (AMD EPYC)."]}